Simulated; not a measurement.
{"formula": "AgMg2GaSe4", "space_group": "I-42m", "property": "dielectric response", "method": {"name": "r²SCAN perturbation theory for the field, and r²SCAN+rVV10 finite displacements for the vibrations, at 0 K", "program": "dft", "known_error": "In our tests against measurements, in r²SCAN, electronic permittivities over 5, in transition metals' compounds, were typically 16% too high (12 crystals), and static ones under 20 in those compounds were 13% off (10, mostly measured at room temperature)."}, "notes": ["The indices and the reflectance, at normal incidence, hold well below the gap and above the vibrations, and the polarisability is by Clausius and Mossotti's relation. A single permittivity is a mean over directions, and the single index and the reflectance follow from the mean electronic permittivity. The principal indices are listed lowest first, and the birefringence is their spread.", "Tensors have x along a and y in the plane of a and b, and a Born tensor is that of the atom at its site's listed position, with a row for each direction of the field.", "The listed frequencies are harmonic, at Γ and transverse, with each degenerate set given once. Stability away from Γ wasn't calculated.", "The static permittivity is for a cell that keeps its shape, so it leaves out any part from a piezoelectric strain.", "The remaining notes are on the crystal's structure and ground state.", "r²SCAN+rVV10 puts Cu's and Ag's filled d levels too high, so such a compound's gap is typically 0.6 to 1.1 eV too narrow, and can close."], "structure": {"cell": {"a": 5.985, "c": 11.283}, "sites": [["Ag", "2a", 0, 0, 0], ["Mg", "4d", 0, 0.5, 0.25], ["Ga", "2b", 0, 0, 0.5], ["Se", "8i", 0.2322, 0.2322, 0.3769]], "relaxed_in": "r²SCAN+rVV10", "starting_structure": "a calculated one, made by putting other elements into a structure from the Materials Project or the Crystallography Open Database and relaxing it with the learned potential PET-OMat"}, "values": {"static_permittivity": 7.94, "electronic_permittivity": 5.54, "ionic_permittivity": 2.4, "refractive_index": 2.35, "principal_refractive_indices": [2.313, 2.374, 2.374], "birefringence": 0.061, "reflectance_below_the_gap": 0.163, "electronic_polarisability_Å3_per_formula_unit": 29.0, "static_permittivity_tensor": [[7.93, 0, 0], [0, 7.93, 0], [0, 0, 7.95]], "electronic_permittivity_tensor": [[5.63, 0, 0], [0, 5.63, 0], [0, 0, 5.35]], "born_charges_e": [{"site": "Ag", "mean": 1.08, "tensor": [[1.21, 0, 0], [0, 1.21, 0], [0, 0, 0.8]]}, {"site": "Mg", "mean": 1.95, "tensor": [[1.88, 0.22, 0], [-0.22, 1.88, 0], [0, 0, 2.09]]}, {"site": "Ga", "mean": 2.59, "tensor": [[2.64, 0, 0], [0, 2.64, 0], [0, 0, 2.48]]}, {"site": "Se", "mean": -1.89, "tensor": [[-1.9, -0.11, 0.36], [-0.11, -1.9, 0.36], [0.22, 0.22, -1.87]]}], "infrared_active_frequencies_cm-1": [44, 54, 103, 142, 149, 242, 246, 285, 287, 288], "permittivity_that_each_adds": [0.01, 0.01, 0.0, 0.26, 0.24, 0.49, 0.21, 0.41, 0.28, 0.49], "other_optical_frequencies_cm-1": [98, 156, 164, 199, 273], "highest_polar_longitudinal_frequency_cm-1": 324}, "ground_state": {"method": "r²SCAN+rVV10", "program": "dft", "energy_above_hull_meV_per_atom": 17, "magnetic_order": "none"}, "notes_on_the_results": {"notes": ["Of the 2.40 that the ions add to the mean permittivity, 0.49 comes from the vibration at 288 cm⁻¹ (kinetic energy 82% Mg and 18% Se), 0.49 from that at 242 cm⁻¹ (56% Ga and 43% Se) and 0.41 from that at 285 cm⁻¹ (89% Mg). The lowest vibration that adds 0.1 or more is at 142 cm⁻¹ (60% Se and 35% Ag), and adds 0.26. The polar vibrations' mean frequency, weighted by what each adds and taken over inverse squares, is 219 cm⁻¹. That leaves out those under 142 cm⁻¹, which together add only 0.03.", "The lowest optical vibration's kinetic energy is 47% Se, 42% Ag and 11% Mg, and the highest one's 82% Mg and 18% Se."]}, "run_times": {"this_property": ["r²SCAN+rVV10 finite-difference Γ-point phonons with their ground state (8 atoms, 75 k-points): 1.8 min on 16 vCPUs (AMD EPYC).", "r²SCAN DFPT permittivity and Born charges with their ground state (8 atoms, 75 k-points, 144-point k-mesh for the field's response in a reduced basis): 5.5 min on 4 vCPUs (AMD EPYC).", "Together these used 51 vCPU-minutes."]}}